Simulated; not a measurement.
{"material": "amorphous SiO₂/largely crystalline HfO₂ with an oxide layer of 50% Bi and 50% Sn, at 3.6×10¹⁴ cations/cm²", "family": "thinner and thicker dipole layers between amorphous silica and largely crystalline hafnia", "design": {"dopant": "Bi", "codopant": "Sn", "share": 50, "cations": 4}, "added_cations_1e14_per_cm2": {"Bi": 1.81, "Sn": 1.81}, "method": "Learned potentials made this structure. NEP89 quenched the two films, and PET-MAD relaxed them, and then, with every mass set to 25 u, melted the middle of the stack at 5000 K, held it at 3200 K for 4.5 ps, cooled it to 1400 K in 9 ps and then to 100 K, and relaxed it. r²SCAN at 500 eV (PAW, Γ point, dipole correction) then relaxed it for up to 12 steps, towards 0.12 eV/Å. Atoms tagged 0 stayed where the potentials put them, and those tagged 2 moved as one body. The undoped stacks' and crystalline oxides' values were calculated beforehand in the DFT code, with the same PAW files. A threshold shift is the vacuum step of a blank, which is the same stack with a layer of HfO₂, less this stack's. The blank's layer has as many cations as this one. What HSE06 adds to the blank is taken from a blank with eight. No cell was tested for whether bonds still join the silica to the hafnia.", "check_against_measurements": "At this dose the method failed its check. With La, Al and Y, mean shifts from the blank were 0.165 V off, where predicting no shift gives 0.166, though the three came out in the measured order. From the stack with no layer, which wasn't the check's zero, they were 0.05 V off. The measured values were interpolated or scaled from other doses, and the other elements and quantities are unchecked at this one. No measured shift was compared for Bi. No measured shift was compared for Sn.", "limits": "There is no silicon channel, gate metal or fixed charge, and the layer was put at the interface by hand. The potentials have no explicit long-range electrostatics. PET-MAD's energies favour large dipoles more than r²SCAN's do, so it probably exaggerates differences between layers. The slab's free faces can set its gap. The melt's height is fixed by an assumed volume for each oxide, which the added thickness mostly repeats.", "note": "This is one small glass. Its step scatters from glass to glass by 0.6 to 1.2 V, depending on the layer, so only the mean of many is a prediction. A state's shares are as the DFT code divides it among the atoms, and another division would give other shares.", "zero_of_the_shifts": "The blank only adds HfO₂ to HfO₂, which should shift nothing, yet its vacuum step lies 0.21 ± 0.05 V from that of the stack with no layer, for an unknown cause. So the zero of these shifts is unsure by about that much, and those from the blank were mostly more negative than the measured ones. This layer's mean shift is negative from the blank and positive from the stack with no layer, so the calculation doesn't show which way it moves a threshold.", "threshold_shift_of_all_cells_V": {"mean": -0.192, "standard_error": 0.061, "cells": 123, "mean_from_the_stack_with_no_layer": 0.01}, "r2SCAN": {"vacuum_step_hafnia_less_silica_eV": -0.565, "slab_gap_eV": 3.227, "highest_filled_state_shares": {"Si": 0.0, "O": 0.95, "Hf": 0.04, "Bi": 0.0, "Sn": 0.01}, "lowest_empty_state_shares": {"Si": 0.03, "O": 0.47, "Hf": 0.03, "Bi": 0.32, "Sn": 0.15}, "threshold_shift_V": -0.695, "largest_force_left_eV_per_angstrom": 0.223, "dopants": {"Bi": {"effective_coordination_number": 2.84, "oxygen_bond_angstrom": 2.112, "share_of_its_oxygens_on_Si": 0.67, "share_of_its_oxygens_on_Hf": 0.33}, "Sn": {"effective_coordination_number": 4.28, "oxygen_bond_angstrom": 1.996, "share_of_its_oxygens_on_Si": 0.44, "share_of_its_oxygens_on_Hf": 0.56}}, "Si_O_Si_bridges": 44, "oxygens_on_one_Si": 8, "O_O_bonds": 0}, "structure_from_the_learned_potentials": {"cell_angstrom": [10.5, 10.5, 28.0], "elements": "Si O Si O O O O O O Si O O O O Si Si O Si O Si O O O O Si O Si Si O O Si O O Si Si Si O O O Si O Si O O O Si Si Si Si O O O O O O O O O O O Si Si O O Si O O Si O O O O O O O Hf Hf O O Hf O O O Hf O O Hf O Hf O O Hf O Hf O O Hf Hf O O Hf O O Hf O O O O Hf Hf Hf O O O O O Hf O Hf O O O O O O O O Hf Hf O O O Hf Hf Hf O O O O O O Hf Hf O O O Bi O Sn O Bi O O Sn O", "tags": "00010100001101010001111001111001111101100101001000011001000111011110001111212111112121212121211111221211212122221112212222211211122122121222122211111111111", "positions_angstrom": [[9.522, 5.212, 6.381], [1.116, 10.161, 7.591], [8.882, 2.516, 6.374], [1.492, 9.949, 11.599], [2.77, 6.05, 5.548], [8.696, 2.161, 11.195], [8.828, 3.955, 5.597], [6.67, 3.954, 8.947], [2.35, 8.626, 5.666], [1.227, 9.735, 6.002], [6.325, 4.448, 14.185], [8.548, 4.407, 12.667], [7.623, 1.512, 6.107], [4.628, 8.254, 10.06], [9.323, 7.994, 6.321], [3.415, 4.44, 9.107], [2.025, 3.406, 5.286], [4.542, 7.228, 8.832], [2.175, 1.933, 7.337], [2.737, 0.366, 11.092], [7.5, 10.41, 10.757], [0.833, 1.92, 9.498], [2.503, 1.92, 11.5], [5.944, 7.46, 8.013], [6.15, 8.318, 6.633], [4.085, 10.199, 11.705], [7.835, 4.975, 14.025], [10.087, 8.238, 9.37], [2.814, 0.286, 9.457], [8.635, 5.38, 7.748], [1.447, 2.0, 5.879], [8.453, 8.192, 9.839], [6.116, 2.127, 10.9], [8.649, 0.702, 14.163], [9.28, 3.648, 11.473], [1.466, 2.88, 10.677], [1.71, 0.561, 5.159], [4.266, 3.104, 9.392], [5.606, 8.18, 12.552], [3.375, 7.465, 6.117], [9.518, 6.581, 5.538], [7.37, 1.338, 11.535], [7.717, 8.217, 6.213], [4.303, 5.749, 9.453], [3.365, 7.484, 7.742], [2.111, 4.739, 6.262], [1.374, 8.328, 11.759], [8.258, 4.146, 8.724], [6.875, 0.624, 7.273], [3.033, 4.495, 7.558], [9.944, 7.774, 7.827], [7.378, 0.972, 13.11], [0.356, 3.465, 11.688], [5.924, 9.937, 6.725], [8.842, 2.826, 7.972], [10.052, 9.888, 9.613], [4.935, 7.755, 5.662], [0.576, 4.932, 6.761], [10.242, 9.147, 5.632], [0.727, 7.667, 10.35], [8.425, 9.852, 9.571], [5.786, 2.662, 9.386], [5.98, 1.523, 8.265], [0.358, 7.968, 12.945], [4.345, 8.573, 11.63], [8.997, 4.48, 10.113], [9.023, 9.594, 13.971], [1.67, 0.915, 8.489], [10.326, 1.927, 6.002], [8.086, 10.448, 8.118], [2.131, 4.229, 10.057], [2.918, 7.823, 11.977], [4.882, 1.137, 19.262], [9.962, 9.319, 16.879], [1.398, 4.694, 22.837], [1.53, 10.459, 17.227], [8.404, 6.139, 21.307], [3.25, 9.162, 17.155], [8.388, 8.915, 18.908], [10.127, 7.853, 18.667], [0.03, 1.614, 16.973], [1.406, 1.232, 19.149], [6.647, 2.303, 20.831], [10.398, 2.72, 18.722], [1.392, 2.25, 22.774], [8.732, 4.426, 15.276], [3.147, 3.546, 22.413], [1.326, 6.502, 19.055], [6.648, 3.553, 22.417], [10.137, 4.12, 17.241], [4.902, 9.944, 22.833], [3.201, 2.543, 18.708], [10.145, 7.546, 20.816], [3.069, 7.744, 18.67], [8.363, 1.136, 19.013], [8.333, 6.374, 19.196], [8.233, 10.399, 17.404], [6.645, 7.798, 18.728], [6.652, 10.273, 21.02], [8.404, 9.951, 22.831], [6.672, 2.562, 18.742], [3.152, 5.017, 21.021], [4.907, 6.418, 19.205], [4.837, 10.324, 17.693], [10.148, 10.272, 21.01], [4.908, 3.715, 18.952], [3.146, 2.296, 20.826], [6.562, 9.264, 17.179], [4.902, 0.887, 21.311], [10.152, 8.8, 22.399], [1.399, 0.884, 21.299], [10.14, 2.3, 20.82], [3.229, 1.19, 17.208], [1.668, 3.769, 18.556], [6.687, 3.875, 17.037], [8.4, 2.258, 22.783], [4.902, 6.135, 21.31], [1.386, 10.214, 15.258], [3.153, 8.798, 22.404], [6.662, 7.551, 20.825], [3.155, 7.544, 20.821], [3.154, 10.269, 21.013], [4.896, 4.696, 22.841], [1.324, 9.006, 18.706], [4.882, 8.888, 19.084], [1.401, 7.503, 22.769], [4.093, 3.772, 16.402], [1.252, 5.589, 16.794], [8.367, 5.161, 17.505], [8.411, 7.507, 22.782], [6.651, 5.024, 21.028], [6.627, 6.411, 17.215], [8.399, 0.891, 21.305], [1.401, 6.13, 21.303], [4.974, 5.204, 17.54], [4.894, 2.253, 22.787], [9.86, 6.559, 17.166], [4.907, 7.504, 22.78], [8.401, 4.701, 22.838], [10.15, 5.018, 21.017], [6.276, 1.305, 17.218], [6.657, 8.801, 22.409], [10.147, 3.547, 22.409], [1.402, 9.944, 22.824], [3.22, 6.237, 17.249], [8.413, 3.671, 18.923], [5.619, 2.808, 15.379], [1.346, 4.212, 15.321], [10.322, 3.023, 15.435], [1.23, 7.14, 15.577], [7.747, 8.105, 12.572], [7.914, 6.603, 13.97], [8.143, 0.908, 15.647], [0.274, 8.672, 14.863], [9.816, 1.809, 13.925]]}, "structure_after_r2SCAN": {"cell_angstrom": [10.5, 10.5, 28.0], "elements": "Si O Si O O O O O O Si O O O O Si Si O Si O Si O O O O Si O Si Si O O Si O O Si Si Si O O O Si O Si O O O Si Si Si Si O O O O O O O O O O O Si Si O O Si O O Si O O O O O O O Hf Hf O O Hf O O O Hf O O Hf O Hf O O Hf O Hf O O Hf Hf O O Hf O O Hf O O O O Hf Hf Hf O O O O O Hf O Hf O O O O O O O O Hf Hf O O O Hf Hf Hf O O O O O O Hf Hf O O O Bi O Sn O Bi O O Sn O", "tags": "00010100001101010001111001111001111101100101001000011001000111011110001111212111112121212121211111221211212122221112212222211211122122121222122211111111111", "positions_angstrom": [[9.522, 5.212, 6.381], [1.116, 10.161, 7.591], [8.882, 2.516, 6.374], [1.416, 9.943, 11.586], [2.77, 6.05, 5.548], [8.571, 2.115, 11.309], [8.828, 3.955, 5.597], [6.67, 3.954, 8.947], [2.35, 8.626, 5.666], [1.227, 9.735, 6.002], [6.039, 4.257, 13.687], [8.546, 4.415, 12.687], [7.623, 1.512, 6.107], [4.578, 8.234, 10.079], [9.323, 7.994, 6.321], [3.385, 4.442, 9.115], [2.025, 3.406, 5.286], [4.542, 7.228, 8.832], [2.175, 1.933, 7.337], [2.681, 0.34, 11.102], [7.43, 10.378, 10.73], [0.817, 1.908, 9.49], [2.474, 1.9, 11.51], [5.944, 7.46, 8.013], [6.15, 8.318, 6.633], [4.007, 10.156, 11.732], [7.526, 4.831, 13.899], [10.035, 8.229, 9.377], [2.798, 0.28, 9.466], [8.635, 5.38, 7.748], [1.447, 2.0, 5.879], [8.397, 8.177, 9.783], [6.024, 2.106, 10.856], [8.074, 0.467, 14.241], [9.219, 3.585, 11.506], [1.434, 2.857, 10.687], [1.71, 0.561, 5.159], [4.237, 3.106, 9.345], [5.438, 8.094, 12.603], [3.375, 7.465, 6.117], [9.518, 6.581, 5.538], [7.221, 1.283, 11.535], [7.717, 8.217, 6.213], [4.284, 5.748, 9.452], [3.365, 7.484, 7.742], [2.111, 4.739, 6.262], [1.252, 8.33, 11.789], [8.258, 4.146, 8.724], [6.875, 0.624, 7.273], [3.033, 4.495, 7.558], [9.944, 7.774, 7.827], [6.977, 0.839, 13.058], [0.295, 3.371, 11.701], [5.924, 9.937, 6.725], [8.842, 2.826, 7.972], [10.012, 9.875, 9.632], [4.935, 7.755, 5.662], [0.576, 4.932, 6.761], [10.242, 9.147, 5.632], [0.644, 7.64, 10.374], [8.385, 9.836, 9.572], [5.756, 2.673, 9.36], [5.98, 1.523, 8.265], [0.189, 8.011, 12.943], [4.223, 8.528, 11.648], [8.979, 4.414, 10.13], [8.503, 9.362, 13.959], [1.67, 0.915, 8.489], [10.326, 1.927, 6.002], [8.086, 10.448, 8.118], [2.104, 4.21, 10.071], [2.791, 7.802, 11.99], [3.998, 1.061, 19.372], [9.172, 9.203, 17.104], [0.488, 4.604, 22.962], [0.622, 10.285, 17.417], [7.493, 6.049, 21.432], [2.368, 9.016, 17.302], [7.473, 8.822, 19.033], [9.235, 7.776, 18.792], [-0.854, 1.439, 17.117], [0.467, 1.088, 19.291], [5.736, 2.213, 20.956], [9.381, 2.539, 18.867], [0.481, 2.16, 22.899], [8.072, 4.158, 15.27], [2.237, 3.456, 22.538], [0.426, 6.37, 19.182], [5.738, 3.463, 22.543], [9.191, 3.943, 17.399], [3.991, 9.854, 22.959], [2.214, 2.371, 18.89], [9.235, 7.456, 20.941], [2.213, 7.605, 18.814], [7.572, 1.077, 19.102], [7.421, 6.292, 19.323], [7.337, 10.253, 17.52], [5.73, 7.675, 18.848], [5.741, 10.183, 21.145], [7.494, 9.861, 22.956], [5.753, 2.438, 18.806], [2.241, 4.927, 21.147], [4.035, 6.307, 19.278], [3.965, 10.213, 17.809], [9.238, 10.182, 21.135], [3.902, 3.539, 18.658], [2.236, 2.206, 20.951], [5.654, 9.088, 17.292], [3.991, 0.798, 21.436], [9.241, 8.71, 22.525], [0.489, 0.794, 21.424], [9.23, 2.21, 20.945], [2.32, 1.083, 17.353], [0.727, 3.625, 18.67], [5.935, 3.714, 17.059], [7.489, 2.168, 22.908], [3.991, 6.045, 21.435], [0.626, 10.102, 15.411], [2.242, 8.708, 22.529], [5.751, 7.461, 20.95], [2.245, 7.454, 20.946], [2.243, 10.179, 21.138], [3.985, 4.606, 22.967], [0.479, 8.865, 18.917], [3.991, 8.815, 19.228], [0.49, 7.413, 22.894], [3.727, 4.349, 15.654], [0.35, 5.409, 17.058], [7.483, 5.061, 17.683], [7.501, 7.417, 22.907], [5.74, 4.934, 21.153], [5.774, 6.291, 17.303], [7.489, 0.802, 21.43], [0.49, 6.04, 21.428], [4.096, 5.142, 17.427], [3.984, 2.163, 22.912], [8.993, 6.415, 17.327], [3.996, 7.414, 22.905], [7.49, 4.611, 22.963], [9.24, 4.928, 21.142], [5.54, 1.084, 17.378], [5.746, 8.711, 22.535], [9.236, 3.457, 22.534], [0.492, 9.854, 22.949], [2.3, 6.065, 17.404], [7.453, 3.599, 19.118], [5.127, 2.989, 15.128], [0.649, 3.97, 15.666], [9.604, 2.823, 15.624], [0.38, 6.88, 15.671], [7.522, 7.891, 12.51], [7.598, 6.459, 13.992], [7.354, 0.539, 15.64], [-0.269, 8.49, 14.88], [9.252, 1.573, 14.126]]}, "run_times": ["melt and quench of 2 cells with the learned potential PET-MAD, 64 runs (155 atoms): 1,879 to 5,284 s each on 4 vCPUs (AMD EPYC, Intel Xeon).", "r²SCAN relaxation, 128 runs (155 atoms): 81 to 1,087 s each on 16 vCPUs (AMD EPYC, Intel Xeon).", "HSE06 single point, 4 runs (155 atoms): 502 to 830 s each on 16 vCPUs (AMD EPYC, Intel Xeon)."]}